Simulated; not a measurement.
{"formula": "ZrCu3Si2", "space_group": "C2/m", "property": "relaxed structure and formation energy", "method": {"name": "r²SCAN", "program": "dft", "known_error": "On alloys and other crystals with few anions or none in our tests, it missed measured formation enthalpies by 0.05 eV per atom and volumes by 1.5% on average. Its competing phases and elements may have used any of our builds. Put on one zero, their energies agreed within 0.13 meV per atom in nine of ten, but about one magnetic run in fifty ended in another state."}, "notes": ["A learned potential took the relaxation's first steps, and DFT finished it. No distortion of lower symmetry was looked for, except any that an order of spins or orbitals brings, so the crystal may be unstable against one.", "The hull is built from a list of measured and predicted phases of these elements, in the same method. Most of those were relaxed by a learned potential and then loosely by DFT, which in a few left the potential's cell as it was.", "In our tests the cohesive energies of 22 transition metals missed by 0.4 eV per atom on average, and a compound carries its elements' errors in proportion.", "The states at the Fermi level are averaged over about 0.1 eV.", "A label such as Cu1 counts that element's sites, in the structure's order.", "The formation energy is relative to ω-Zr (lower in r²SCAN than its usual form), fcc Cu and diamond Si.", "Our list of phases has no other structure of this formula, so none was compared."], "structure": {"cell": {"a": 14.079, "b": 3.775, "c": 7.059, "beta": 116.52}, "sites": [["Zr", "4i", 0.1455, 0, 0.0634], ["Cu", "4i", 0.0422, 0, 0.3781], ["Cu", "4i", 0.3131, 0, 0.5415], ["Cu", "4i", 0.3985, 0, 0.3032], ["Si", "4i", 0.1997, 0, 0.7088], ["Si", "4i", 0.4803, 0, 0.8271]], "relaxed_in": "r²SCAN", "before_relaxation": {"source": "a calculated one from the Alexandria database", "space_group": "C2/m", "cell": {"a": 14.224, "b": 3.805, "c": 7.109, "beta": 116.69}, "sites": [["Zr", "4i", 0.1446, 0, 0.0636], ["Cu", "4i", 0.0432, 0, 0.3793], ["Cu", "4i", 0.313, 0, 0.541], ["Cu", "4i", 0.3966, 0, 0.2979], ["Si", "4i", 0.2013, 0, 0.7123], ["Si", "4i", 0.4806, 0, 0.8275]]}}, "values": {"formation_energy_eV_per_atom": -0.4, "energy_above_hull_meV_per_atom": 34, "cohesive_energy_eV_per_atom": 4.85, "band_gap_eV": 0.0, "states_at_fermi_level_per_eV_per_atom": 0.25, "unenhanced_sommerfeld_coefficient_mJ_per_K2_per_mol_of_atoms": 0.6, "density_g_per_cm3": 6.69, "volume_Å3_per_atom": 13.99, "magnetic_order": "none", "dimensions_of_bonding": 3, "is_polar": false, "nearest_neighbours_Å": {"Si–Si": 2.25, "Cu–Si": 2.27, "Zr–Si": 2.79}, "neighbours": {"Zr": "7 Si (2 at 2.79, 2 at 2.88 and 3 at 2.92 Å) and 8 Cu at 3.03 to 3.20 Å", "Cu1": "3 Si (2 at 2.31 and 1 at 2.40 Å), 7 Cu at 2.49 to 2.76 Å and 2 Zr at 3.06 and 3.15 Å", "Cu2": "4 Si (1 at 2.32, 1 at 2.37 and 2 at 2.54 Å), 5 Cu (1 at 2.47, 2 at 2.48 and 2 at 2.65 Å) and 3 Zr (1 at 3.14 and 2 at 3.20 Å)", "Cu3": "3 Si (1 at 2.27 and 2 at 2.32 Å), 6 Cu at 2.47 to 2.97 Å and 3 Zr (2 at 3.03 and 1 at 3.19 Å)", "Si1": "6 Cu at 2.32 to 2.54 Å and 3 Zr (2 at 2.79 and 1 at 2.92 Å)", "Si2": "1 Si at 2.25 Å, 4 Cu (1 at 2.27, 2 at 2.31 and 1 at 2.32 Å) and 4 Zr (2 at 2.88 and 2 at 2.92 Å)"}, "shortest_distances_of_other_pairs_Å": {"Zr–Zr": 3.78}, "lowest_mixture_of_other_formulas": [{"formula": "ZrCu4Si2", "space_group": "P4_2/mnm", "share_of_atoms": 0.583, "formation_energy_eV_per_atom": -0.387, "structure_is_from": "Alexandria"}, {"formula": "ZrCu2Si2", "space_group": "I4/mmm", "share_of_atoms": 0.417, "formation_energy_eV_per_atom": -0.5, "structure_is_from": "Alexandria"}], "energy_above_that_mixture_meV_per_atom": 34}, "notes_on_the_results": {"notes": ["The relaxed crystal is itself among the listed phases, one from Alexandria.", "No lower state came from starting with parallel or opposed spins.", "Its electrons could fill whole bands, but these overlap the next by at least 1.16 eV."]}, "run_times": {"relaxation_and_ground_state": ["The learned potential PET-MAD, first guess at the structure, which DFT may not use (12 atoms): 16 s on 4 vCPUs (AMD EPYC).", "r²SCAN single point, 5 runs (12 atoms): from 19 s (200 k-points, light settings) to 31 s (60 k-points, spin-polarised) on 4 vCPUs (Intel Xeon), summing to 2.2 min.", "r²SCAN single point, 9 runs: from 5 s (12 atoms, 200 k-points, spin-polarised, light settings) to 93 s (24 atoms, 120 k-points, spin-polarised, light settings) on 16 vCPUs, summing to 3.6 min.", "r²SCAN relaxation (12 atoms, 240 k-points, 5 steps): 25 s on 16 vCPUs (Intel Xeon).", "r²SCAN single point with band energies (12 atoms, 288 k-points, bands at 372 k-points): 16 s on 16 vCPUs (AMD EPYC).", "Together these used 79 vCPU-minutes."]}}